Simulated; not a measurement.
{"formula": "CaSi(BO3)2", "space_group": "R-3", "property": "band gap under pressure", "method": {"name": "r²SCAN, from cells of slightly less and more volume with the shape and atoms relaxed, at 0 K", "program": "dft", "known_error": "In our tests of r²SCAN on nine mostly stiff crystals without moments, the gap's dE/d ln V was on average 1.0 eV from the measured one and its dE/dP 7 meV per GPa, though a soft crystal's error per GPa can be many times that."}, "notes": ["The remaining notes are on the crystal's structure and ground state.", "The gap in r²SCAN is typically 20 to 30% too narrow, by our tests."], "caution": "Some of these results are doubtful; see the notes after them.", "values": {"gap_slope_with_pressure_meV_per_GPa": 11.2, "gap_slope_with_log_volume_eV": -1.6, "least_direct_gap_slope_with_log_volume_eV": -0.72, "hydrostatic_bulk_modulus_GPa": 143}, "structure": {"cell": {"a": 4.616, "c": 15.314}, "sites": [["Ca", "3a", 0, 0, 0], ["Si", "3b", 0, 0, 0.5], ["B", "6c", 0, 0, 0.2307], ["O", "18f", 0.0102, 0.4048, 0.9016]], "relaxed_in": "r²SCAN", "starting_structure": "a calculated one from the Open Quantum Materials Database"}, "ground_state": {"method": "r²SCAN", "program": "dft", "energy_above_hull_meV_per_atom": 68, "band_gap_eV": 6.73, "magnetic_order": "none"}, "notes_on_the_results": {"notes": ["With 2% less and more volume (steps of 0.02 in ln V), and the shape and atoms relaxed, the pressure changes by +2.98 and −2.72 GPa, which is a bulk modulus of 143 GPa. Each 1% of volume changes a by 0.18% and c by 0.63%.", "The r²SCAN gap changes by +30 meV when squeezed and by −34 meV when stretched, so dE/d ln V is −1.60 eV and dE/dP is 11.2 meV per GPa.", "The least direct gap changes by +12 meV when squeezed and by −16 meV when stretched, so its dE/d ln V is −0.72 eV and its dE/dP is 5.0 meV per GPa.", "A slope of under 1 eV in the volume is within the method's error, so even its sign is unsure."]}, "run_times": {"this_property": ["r²SCAN relaxation in a fixed cell, 5 runs (10 atoms, 448 k-points): from 5 s (1 step) to 10 s (4 steps) on 16 vCPUs (AMD EPYC), summing to 41 s.", "r²SCAN single point with band energies, 3 runs (10 atoms, 100 k-points, bands at 39 k-points): 5 to 7 s each on 4 vCPUs (AMD EPYC), summing to 18 s.", "Together these used 12 vCPU-minutes."]}}